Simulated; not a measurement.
{"material": "amorphous SiO₂/largely crystalline HfO₂ with an oxide layer of Zr, at 3.6×10¹⁴ cations/cm²", "family": "thinner and thicker dipole layers between amorphous silica and largely crystalline hafnia", "design": {"dopant": "Zr", "codopant": null, "share": 50, "cations": 4}, "added_cations_1e14_per_cm2": {"Zr": 3.63}, "method": "Learned potentials made this structure. NEP89 quenched the two films, and PET-MAD relaxed them, and then, with every mass set to 25 u, melted the middle of the stack at 5000 K, held it at 3200 K for 4.5 ps, cooled it to 1400 K in 9 ps and then to 100 K, and relaxed it. r²SCAN at 500 eV (PAW, Γ point, dipole correction) then relaxed it for up to 12 steps, towards 0.12 eV/Å. Atoms tagged 0 stayed where the potentials put them, and those tagged 2 moved as one body. The undoped stacks' and crystalline oxides' values were calculated beforehand in the DFT code, with the same PAW files. A threshold shift is the vacuum step of a blank, which is the same stack with a layer of HfO₂, less this stack's. The blank's layer has as many cations as this one. What HSE06 adds to the blank is taken from a blank with eight. No cell was tested for whether bonds still join the silica to the hafnia.", "check_against_measurements": "At this dose the method failed its check. With La, Al and Y, mean shifts from the blank were 0.165 V off, where predicting no shift gives 0.166, though the three came out in the measured order. From the stack with no layer, which wasn't the check's zero, they were 0.05 V off. The measured values were interpolated or scaled from other doses, and the other elements and quantities are unchecked at this one. No measured shift was compared for Zr.", "limits": "There is no silicon channel, gate metal or fixed charge, and the layer was put at the interface by hand. The potentials have no explicit long-range electrostatics. PET-MAD's energies favour large dipoles more than r²SCAN's do, so it probably exaggerates differences between layers. The slab's free faces can set its gap. The melt's height is fixed by an assumed volume for each oxide, which the added thickness mostly repeats.", "note": "This is one small glass. Its step scatters from glass to glass by 0.6 to 1.2 V, depending on the layer, so only the mean of many is a prediction. A state's shares are as the DFT code divides it among the atoms, and another division would give other shares.", "zero_of_the_shifts": "The blank only adds HfO₂ to HfO₂, which should shift nothing, yet its vacuum step lies 0.21 ± 0.05 V from that of the stack with no layer, for an unknown cause. So the zero of these shifts is unsure by about that much, and those from the blank were mostly more negative than the measured ones. This layer's mean shift is negative from the blank and positive from the stack with no layer, so the calculation doesn't show which way it moves a threshold.", "threshold_shift_of_all_cells_V": {"mean": -0.005, "standard_error": 0.066, "cells": 126, "mean_from_the_stack_with_no_layer": 0.207}, "r2SCAN": {"vacuum_step_hafnia_less_silica_eV": -1.69, "slab_gap_eV": 4.299, "highest_filled_state_shares": {"O": 0.94, "Si": 0.01, "Hf": 0.02, "Zr": 0.03}, "lowest_empty_state_shares": {"O": 0.4, "Si": 0.0, "Hf": 0.6, "Zr": 0.0}, "threshold_shift_V": -0.162, "largest_force_left_eV_per_angstrom": 0.117, "dopants": {"Zr": {"effective_coordination_number": 5.18, "oxygen_bond_angstrom": 2.075, "share_of_its_oxygens_on_Si": 0.26, "share_of_its_oxygens_on_Hf": 0.79}}, "Si_O_Si_bridges": 42, "oxygens_on_one_Si": 12, "O_O_bonds": 0}, "structure_from_the_learned_potentials": {"cell_angstrom": [10.5, 10.5, 28.0], "elements": "O O O O Si O Si O O O O O Si O O Si Si Si O Si Si O O O Si O Si O O Si O O O Si O O O O O Si Si O O Si O O O O O Si Si O O O O O O Si Si O Si O O O Si Si O O Si O O Si O O Hf Hf O O O O O O O O O Hf Hf O Hf O Hf Hf Hf Hf O O Hf O Hf O O O O O O O O Hf Hf O Hf Hf Hf O O O Hf O O O O O O Hf O Hf O O O O O O Hf Hf O O O Hf O O O O Hf Hf O O O O Zr O O Zr Zr O O Zr", "tags": "101100001101111010111001000011101101111100010001011101000000111001010010112112121122211212111222212212111212222211222221211211111212212111122212111111111111", "positions_angstrom": [[4.658, 7.914, 10.231], [8.443, 6.073, 7.94], [7.958, 5.602, 10.469], [5.301, 9.864, 11.97], [9.724, 2.888, 8.421], [2.887, 0.908, 8.126], [4.263, 3.494, 7.093], [10.034, 6.24, 5.93], [0.315, 8.975, 10.473], [1.128, 0.66, 12.683], [4.219, 4.968, 6.427], [10.136, 6.616, 10.249], [3.624, 1.741, 9.354], [5.597, 5.429, 9.478], [2.841, 3.002, 18.45], [7.697, 0.242, 5.951], [9.792, 2.791, 13.878], [8.454, 5.959, 6.307], [7.27, 1.046, 11.535], [4.167, 5.832, 12.368], [3.855, 5.675, 17.611], [3.634, 6.554, 8.288], [2.22, 6.694, 6.124], [9.018, 2.737, 12.431], [1.938, 1.7, 7.039], [7.77, 4.581, 5.716], [6.352, 8.117, 6.21], [4.83, 7.526, 6.066], [6.927, 3.364, 10.784], [6.054, 0.275, 10.821], [8.341, 0.174, 16.853], [3.028, 2.708, 6.338], [8.896, 8.743, 8.926], [9.151, 5.701, 9.374], [8.655, 2.882, 7.234], [9.076, 2.101, 9.758], [8.579, 7.932, 12.102], [3.546, 4.88, 13.481], [2.67, 1.632, 10.668], [8.164, 2.341, 11.103], [7.491, 9.409, 8.594], [9.236, 10.458, 5.507], [0.541, 7.594, 8.025], [2.522, 0.566, 11.907], [6.641, 9.567, 5.478], [3.904, 3.24, 8.686], [10.012, 4.357, 9.056], [6.718, 9.671, 9.923], [6.643, 8.289, 7.793], [4.314, 6.406, 9.701], [6.538, 4.925, 10.697], [2.873, 9.533, 11.398], [7.672, 0.173, 7.585], [5.73, 5.376, 12.045], [0.144, 10.117, 7.792], [0.609, 8.67, 5.624], [5.844, 3.1, 6.922], [0.024, 8.908, 8.873], [0.727, 7.261, 6.424], [7.322, 1.73, 5.399], [10.076, 7.756, 11.421], [8.638, 3.244, 15.032], [3.424, 5.755, 10.908], [1.306, 0.767, 5.867], [0.179, 10.134, 6.162], [4.206, 8.652, 11.599], [0.671, 2.4, 7.84], [5.91, 2.202, 14.23], [3.73, 6.478, 6.691], [7.495, 7.1, 5.665], [5.044, 1.134, 9.891], [7.357, 3.101, 6.305], [4.963, 5.326, 18.812], [9.095, 8.271, 14.849], [7.535, 7.244, 22.173], [1.091, 3.858, 18.473], [10.202, 1.438, 14.7], [8.683, 1.994, 22.601], [3.698, 9.995, 15.331], [9.009, 3.745, 20.788], [4.474, 7.143, 17.173], [10.366, 9.038, 18.913], [3.433, 5.49, 22.599], [1.035, 3.741, 20.595], [0.996, 8.993, 22.554], [8.801, 8.714, 16.947], [6.754, 3.868, 14.881], [8.684, 8.992, 22.601], [6.799, 3.805, 18.573], [6.284, 3.746, 20.588], [4.0, 9.296, 17.202], [1.306, 0.07, 18.515], [0.904, 7.214, 18.465], [7.536, 3.744, 22.175], [3.439, 8.997, 22.598], [6.243, 8.995, 22.542], [4.875, 8.996, 21.068], [6.059, 3.585, 16.704], [10.127, 8.994, 21.079], [3.438, 1.994, 22.597], [6.403, 9.214, 14.218], [3.754, 3.744, 20.78], [2.286, 8.702, 18.093], [3.721, 4.531, 16.458], [2.798, 2.247, 15.496], [3.759, 7.245, 20.788], [1.425, 9.148, 14.845], [4.874, 1.996, 21.068], [7.538, 0.243, 22.174], [0.994, 1.996, 22.556], [10.126, 1.995, 21.08], [2.288, 3.743, 22.178], [6.804, 0.381, 18.354], [0.411, 3.463, 16.674], [9.008, 7.247, 20.783], [6.238, 5.495, 22.545], [2.288, 7.244, 22.179], [6.285, 7.243, 20.586], [1.037, 7.247, 20.594], [3.146, 0.538, 17.854], [3.758, 0.247, 20.781], [10.414, 5.481, 19.0], [10.372, 7.428, 16.813], [2.293, 0.244, 22.18], [2.358, 5.746, 18.261], [6.401, 7.266, 18.349], [5.414, 2.048, 18.892], [0.116, 1.934, 18.833], [8.006, 2.237, 18.204], [0.991, 5.498, 22.546], [3.511, 0.866, 13.185], [8.681, 5.497, 22.598], [4.872, 5.494, 21.07], [2.24, 4.23, 14.864], [6.242, 1.997, 22.541], [5.167, 9.102, 18.862], [7.532, 5.607, 18.504], [7.548, 7.665, 13.842], [7.646, 8.943, 18.657], [9.011, 0.244, 20.788], [1.037, 0.243, 20.599], [6.286, 0.243, 20.588], [9.642, 1.854, 16.782], [10.122, 5.497, 21.074], [7.062, 5.757, 14.311], [0.584, 0.42, 16.725], [5.544, 0.421, 16.769], [0.521, 7.361, 12.664], [1.723, 0.57, 14.654], [4.206, 7.465, 12.735], [1.627, 5.997, 15.333], [5.223, 0.292, 14.311], [0.541, 7.497, 14.665], [0.613, 3.698, 13.793], [7.188, 7.643, 16.555], [4.096, 2.322, 17.168]]}, "structure_after_r2SCAN": {"cell_angstrom": [10.5, 10.5, 28.0], "elements": "O O O O Si O Si O O O O O Si O O Si Si Si O Si Si O O O Si O Si O O Si O O O Si O O O O O Si Si O O Si O O O O O Si Si O O O O O O Si Si O Si O O O Si Si O O Si O O Si O O Hf Hf O O O O O O O O O Hf Hf O Hf O Hf Hf Hf Hf O O Hf O Hf O O O O O O O O Hf Hf O Hf Hf Hf O O O Hf O O O O O O Hf O Hf O O O O O O Hf Hf O O O Hf O O O O Hf Hf O O O O Zr O O Zr Zr O O Zr", "tags": "101100001101111010111001000011101101111100010001011101000000111001010010112112121122211212111222212212111212222211222221211211111212212111122212111111111111", "positions_angstrom": [[4.618, 8.104, 10.161], [8.443, 6.073, 7.94], [8.048, 5.723, 10.502], [5.349, 9.996, 11.942], [9.724, 2.888, 8.421], [2.887, 0.908, 8.126], [4.263, 3.494, 7.093], [10.034, 6.24, 5.93], [0.398, 9.052, 10.428], [1.242, 0.917, 12.682], [4.219, 4.968, 6.427], [10.223, 6.659, 10.26], [3.634, 1.757, 9.311], [5.69, 5.633, 9.479], [3.273, 3.608, 18.241], [7.697, 0.242, 5.951], [9.971, 3.252, 13.688], [8.454, 5.959, 6.307], [7.239, 1.222, 11.562], [4.311, 5.981, 12.343], [4.299, 6.281, 17.354], [3.634, 6.554, 8.288], [2.22, 6.694, 6.124], [9.086, 2.982, 12.323], [1.938, 1.7, 7.039], [7.77, 4.581, 5.716], [6.352, 8.117, 6.21], [4.83, 7.526, 6.066], [6.986, 3.482, 10.624], [6.103, 0.376, 10.786], [8.697, 0.865, 16.658], [3.028, 2.708, 6.338], [8.897, 8.729, 8.931], [9.217, 5.752, 9.374], [8.655, 2.882, 7.234], [9.087, 2.086, 9.74], [8.782, 8.141, 12.135], [3.68, 5.068, 13.45], [2.632, 1.746, 10.563], [8.19, 2.468, 11.055], [7.491, 9.409, 8.594], [9.236, 10.458, 5.507], [0.541, 7.594, 8.025], [2.589, 0.764, 11.849], [6.641, 9.567, 5.478], [3.904, 3.24, 8.686], [10.012, 4.357, 9.056], [6.821, 9.758, 9.957], [6.643, 8.289, 7.793], [4.369, 6.559, 9.679], [6.62, 5.053, 10.668], [2.908, 9.693, 11.465], [7.672, 0.173, 7.585], [5.858, 5.416, 12.071], [0.144, 10.117, 7.792], [0.609, 8.67, 5.624], [5.844, 3.1, 6.922], [0.024, 8.908, 8.873], [0.727, 7.261, 6.424], [7.322, 1.73, 5.399], [10.215, 7.846, 11.405], [8.869, 3.777, 14.849], [3.546, 5.884, 10.905], [1.306, 0.767, 5.867], [0.179, 10.134, 6.162], [4.244, 8.804, 11.58], [0.671, 2.4, 7.84], [6.082, 2.768, 14.028], [3.73, 6.478, 6.691], [7.495, 7.1, 5.665], [5.054, 1.152, 9.839], [7.357, 3.101, 6.305], [5.421, 5.964, 18.561], [9.544, 8.99, 14.675], [8.026, 7.913, 21.933], [1.567, 4.506, 18.256], [10.501, 2.001, 14.594], [9.174, 2.663, 22.361], [4.057, 10.6, 15.163], [9.5, 4.414, 20.548], [4.926, 7.758, 16.922], [10.82, 9.684, 18.696], [3.924, 6.16, 22.358], [1.526, 4.41, 20.355], [1.487, 9.662, 22.314], [9.296, 9.439, 16.734], [6.986, 4.425, 14.627], [9.175, 9.661, 22.361], [7.202, 4.464, 18.316], [6.775, 4.415, 20.348], [4.434, 9.914, 16.993], [1.75, 0.708, 18.298], [1.366, 7.852, 18.24], [8.026, 4.413, 21.934], [3.93, 9.667, 22.357], [6.734, 9.664, 22.302], [5.366, 9.665, 20.828], [6.428, 4.146, 16.479], [10.618, 9.664, 20.839], [3.929, 2.664, 22.357], [6.742, 9.848, 14.092], [4.246, 4.413, 20.54], [2.732, 9.338, 17.89], [4.099, 5.1, 16.255], [3.074, 2.74, 15.356], [4.25, 7.914, 20.548], [1.909, 9.56, 14.711], [5.365, 2.665, 20.828], [8.029, 0.912, 21.934], [1.485, 2.665, 22.316], [10.617, 2.664, 20.84], [2.779, 4.412, 21.938], [7.178, 1.018, 18.125], [0.848, 4.082, 16.434], [9.498, 7.916, 20.543], [6.729, 6.164, 22.305], [2.779, 7.913, 21.939], [6.776, 7.912, 20.346], [1.528, 7.916, 20.354], [3.565, 1.153, 17.646], [4.249, 0.916, 20.541], [10.883, 6.126, 18.77], [10.759, 8.036, 16.642], [2.784, 0.913, 21.94], [2.826, 6.394, 18.058], [6.879, 7.902, 18.07], [5.842, 2.695, 18.67], [0.565, 2.588, 18.591], [8.437, 2.92, 18.011], [1.482, 6.168, 22.306], [3.677, 1.269, 12.966], [9.172, 6.166, 22.358], [5.363, 6.163, 20.83], [2.28, 4.64, 14.793], [6.733, 2.666, 22.301], [5.645, 9.768, 18.626], [7.982, 6.251, 18.204], [7.849, 8.242, 13.96], [8.102, 9.554, 18.402], [9.502, 0.913, 20.548], [1.528, 0.912, 20.359], [6.777, 0.912, 20.348], [9.999, 2.487, 16.624], [10.613, 6.166, 20.834], [7.251, 6.341, 14.242], [0.879, 0.919, 16.545], [5.924, 1.06, 16.569], [0.758, 7.524, 12.588], [2.001, 1.011, 14.569], [4.34, 7.611, 12.691], [1.932, 6.484, 15.261], [5.485, 0.851, 14.011], [0.888, 7.978, 14.528], [0.736, 4.228, 13.539], [7.659, 8.328, 16.258], [4.503, 2.932, 16.899]]}, "run_times": ["melt and quench of 2 cells with the learned potential PET-MAD, 64 runs (156 atoms): 1,876 to 5,556 s each on 4 vCPUs (AMD EPYC, Intel Xeon).", "r²SCAN relaxation, 128 runs (156 atoms): 100 to 693 s each on 16 vCPUs (AMD EPYC, Intel Xeon).", "HSE06 single point, 4 runs (156 atoms): 367 to 879 s each on 16 vCPUs (AMD EPYC, Intel Xeon)."]}